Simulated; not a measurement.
{"formula": "CaMgSi", "space_group": "Pnma", "property": "relaxed structure and ground state", "method": {"name": "MS2", "program": "VASP 6.6.1", "in_general": "The crystal is relaxed with density functional theory in VASP, a plane-wave PAW code, using MS2, a meta-GGA functional, with spin. DFT starts from a learned potential's guess (PET-MAD or PET-OMat) where that lies near the starting structure, and from the starting structure too where the guess goes far. A few collinear magnetic orders are tried wherever a moment survives, and the relaxation keeps the starting symmetry unless such an order lowers it. All this is at 0 K, for perfectly ordered crystals, without zero-point energy, spin–orbit coupling, a Hubbard U or long-range dispersion forces. VASP gives the energies, forces and stresses, and our own optimiser moves the atoms and the cell, with the stress corrected for the finite cutoff. In our tests, runs on one structure settled in states up to 0.17 eV per atom apart, and volumes were up to 8% too small."}, "values": {"volume_Å3_per_atom": 22.58, "density_g_per_cm3": 2.27, "formation_energy_eV_per_atom": -0.445, "band_gap_eV": 0.17, "least_direct_gap_eV": 0.24, "magnetic_order": "none"}, "structure": {"cell": {"a": 7.436, "b": 4.405, "c": 8.272}, "sites": [["Ca", "4c", 0.0197, 0.25, 0.1803], ["Mg", "4c", 0.1441, 0.25, 0.5628], ["Si", "4c", 0.2709, 0.25, 0.8836]], "relaxed_in": "MS2", "starting_structure": "a measured one from the Crystallography Open Database", "before_relaxation": {"space_group": "Pnma", "cell": {"a": 7.475, "b": 4.427, "c": 8.315}, "sites": [["Ca", "4c", 0.0194, 0.25, 0.1808], ["Mg", "4c", 0.1442, 0.25, 0.5638], ["Si", "4c", 0.2707, 0.25, 0.8856]]}}, "measured": ["Measured at an unlisted temperature: a = 7.475 Å, b = 4.427 Å and c = 8.315 Å (Whalen et al., Chemistry of Materials, 2010; COD 4000954). The relaxed volume is 1.5% smaller. In the measured cell, the relaxed fractional coordinates put every atom within 0.02 Å of its measured place."], "notes_on_the_results": {"notes": ["Relaxed CaMgSi: space group Pnma, 12 atoms in the primitive cell, 22.58 Å³ per atom, 2.27 g/cm³", "Neighbours: Ca has 5 Si (1 at 3.08, 2 at 3.13 and 2 at 3.18 Å), 6 Mg at 3.29 to 3.47 Å and 2 Ca at 3.72 Å. Mg has 4 Si (2 at 2.73, 1 at 2.81 and 1 at 2.82 Å), 2 Mg at 3.24 Å and 6 Ca at 3.29 to 3.47 Å. Si has 4 Mg (2 at 2.73, 1 at 2.81 and 1 at 2.82 Å) and 5 Ca (1 at 3.08, 2 at 3.13 and 2 at 3.18 Å).", "Formation energy: −0.445 eV per atom, from fcc Ca (space group Fm-3m), hcp Mg (space group P6_3/mmc) and Si (space group Fd-3m).", "Magnetism: no moments survive from a start with parallel spins.", "Band gap (MS2): 0.17 eV, indirect, from Γ to the zone-boundary point k = (0, 0.5, 0.5). The least direct gap is 0.24 eV, at Γ. Here k is in the reciprocal axes of the conventional cell."]}, "run_times": {"this_calculation": ["VASP, MS2 single point, 2 runs (12 atoms): 2.9 min (72 k-points) and 3.2 min (24 k-points, spin-polarised, light settings) on 4 vCPUs (AMD EPYC).", "The learned potential PET-OMat, finite-difference Hessian to precondition DFT's relaxation (12 atoms): 13 s on 4 vCPUs (AMD EPYC).", "VASP, MS2 relaxation (12 atoms, 54 k-points, 4 steps): 1.9 min on 16 vCPUs (Intel Xeon).", "VASP, MS2 single point with band energies (12 atoms, 72 k-points, bands at 145 k-points): 6.3 min on 16 vCPUs (AMD EPYC).", "Together these used 2.6 vCPU-hours."]}}